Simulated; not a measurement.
{"formula": "SmPO4", "space_group": "P2_1/c", "property": "phonon spectrum", "method": {"name": "harmonic phonons by finite displacements in r²SCAN", "program": "Our DFT code for the forces and phonopy 4.13 for the interpolation, with our own scripts for the force constants and sums", "known_error": "In our tests of r²SCAN on insulators without moments, the highest optical frequency at Γ, without any longitudinal shift, was typically 1.3% from the measured one (91 crystals) and the entropy at 298 K 1.2% (62), with nine in ten within about 6 and 4%, but one soft polar mode was 30% too low."}, "notes": ["The force constants are from frozen waves at 8 distinct wavevectors, on a superlattice that is at least 12 Å across.", "The LO–TO splitting is from Born charges and ε∞ found by perturbation theory in our DFT code with r²SCAN.", "The optical frequencies at Γ are without the shift of the longitudinal modes.", "The sums over the modes are given whether or not the crystal survives to each temperature, and leave out anharmonicity and thermal expansion.", "The sums also lack the part of the 4f electrons that are held in the core.", "An instability between the calculated wavevectors could be missed, as could a weak one to a uniform strain.", "The Debye temperature is that of a Debye spectrum with the same mean frequency, and can lie far from the usual one, which rests on the sound waves.", "The dispersion's lines are in the reciprocal axes of the conventional cell, and run from Γ up to the wave that doubles the primitive cell. A point with * is interpolated, which is least sure for the lowest branches, and can make a real mode imaginary. At ζ = 0 the longitudinal modes have their shift for that direction.", "Wavevectors q are in the reciprocal axes of the conventional cell.", "Our tests of these vibrations against measurement had no crystal with a partly filled 4f shell in the core.", "The remaining notes are on the crystal's structure and ground state.", "Sm is calculated as trivalent, with its 4f electrons held in the core, so their moment and levels are left out. Its PAW file is pslibrary's, regenerated with an added f projector that was set by agreement with VASP.", "Sm's empty 4f level may really lie below the conduction band, and narrow the gap.", "The gap in r²SCAN is usually too narrow, unless a real 4f level lies inside it."], "structure": {"cell": {"a": 6.35, "b": 6.899, "c": 8.049, "beta": 126.07}, "sites": [["Sm", "4e", 0.1846, 0.1559, 0.2824], ["P", "4e", 0.3104, 0.6615, 0.1975], ["O", "4e", 0.1183, 0.6656, 0.6174], ["O", "4e", 0.1878, 0.5034, 0.2501], ["O", "4e", 0.3396, 0.6025, 0.0277], ["O", "4e", 0.4097, 0.2109, 0.1223]], "relaxed_in": "r²SCAN", "starting_structure": "a measured one from the Crystallography Open Database"}, "values": {"has_imaginary_modes": false, "highest_frequency_cm-1": 1181, "optical_frequencies_at_gamma_cm-1": [87, 89, 93, 109, 113, 123, 126, 133, 141, 157, 167, 170, 173, 185, 186, 186, 194, 194, 207, 217, 226, 233, 236, 244, 247, 257, 268, 272, 272, 293, 301, 304, 311, 390, 397, 406, 419, 474, 489, 503, 517, 530, 532, 553, 559, 560, 569, 574, 589, 615, 625, 627, 636, 960, 962, 969, 980, 995, 1001, 1004, 1029, 1030, 1039, 1039, 1069, 1080, 1088, 1090, 1103], "highest_longitudinal_frequency_at_gamma_cm-1": 1181, "frequencies_at_zone_boundary_cm-1": {"q = (0, 0, 1/2)": [60, 60, 78, 78, 103, 103, 106, 106, 121, 121, 136, 136, 164, 164, 179, 179, 196, 196, 201, 201, 207, 207, 226, 226, 236, 236, 243, 243, 260, 260, 277, 277, 292, 292, 308, 308, 386, 386, 420, 420, 483, 483, 509, 509, 532, 532, 552, 552, 578, 578, 585, 585, 621, 621, 632, 632, 964, 964, 970, 970, 995, 995, 1013, 1013, 1048, 1048, 1069, 1069, 1080, 1080, 1129, 1129], "q = (0, 1/2, 0)": [63, 63, 76, 76, 99, 99, 121, 121, 126, 126, 133, 133, 149, 149, 173, 173, 184, 184, 188, 188, 206, 206, 231, 231, 240, 240, 256, 256, 264, 264, 279, 279, 294, 294, 310, 310, 391, 391, 414, 414, 488, 488, 505, 505, 546, 546, 553, 553, 566, 566, 580, 580, 621, 621, 632, 632, 966, 966, 970, 970, 1003, 1003, 1034, 1034, 1055, 1055, 1058, 1058, 1084, 1084, 1108, 1108], "q = (0, 1/2, 1/2)": [70, 70, 95, 95, 95, 95, 114, 114, 128, 128, 141, 141, 159, 159, 165, 165, 201, 201, 204, 204, 223, 223, 224, 224, 237, 237, 247, 247, 256, 256, 275, 275, 284, 284, 306, 306, 399, 399, 407, 407, 491, 491, 502, 502, 543, 543, 545, 545, 577, 577, 581, 581, 624, 624, 630, 630, 964, 964, 970, 970, 1003, 1003, 1007, 1007, 1056, 1056, 1066, 1066, 1101, 1101, 1106, 1106], "q = (1/2, 0, 0)": [75, 78, 87, 96, 101, 111, 115, 127, 128, 132, 144, 160, 163, 167, 178, 182, 187, 193, 194, 212, 219, 227, 231, 232, 233, 241, 243, 248, 259, 264, 268, 279, 298, 299, 312, 322, 387, 393, 410, 421, 468, 473, 475, 499, 530, 532, 552, 554, 566, 567, 573, 578, 638, 642, 644, 656, 964, 967, 969, 970, 999, 1003, 1003, 1019, 1021, 1038, 1048, 1061, 1082, 1095, 1128, 1180], "q = (1/2, 0, 1/2)": [78, 78, 81, 81, 114, 114, 117, 117, 134, 134, 140, 140, 154, 154, 171, 171, 197, 197, 199, 199, 217, 217, 230, 230, 248, 248, 252, 252, 263, 263, 274, 274, 289, 289, 326, 326, 390, 390, 410, 410, 475, 475, 487, 487, 532, 532, 558, 558, 559, 559, 577, 577, 645, 645, 652, 652, 962, 962, 974, 974, 1002, 1002, 1017, 1017, 1032, 1032, 1055, 1055, 1081, 1081, 1151, 1151], "q = (1/2, 1/2, 1/2)": [83, 83, 100, 100, 108, 108, 119, 119, 141, 141, 146, 146, 164, 164, 164, 164, 194, 194, 205, 205, 212, 212, 229, 229, 244, 244, 256, 256, 262, 262, 266, 266, 309, 309, 313, 313, 386, 386, 410, 410, 480, 480, 480, 480, 546, 546, 548, 548, 559, 559, 576, 576, 646, 646, 649, 649, 964, 964, 969, 969, 1007, 1007, 1021, 1021, 1037, 1037, 1051, 1051, 1082, 1082, 1144, 1144], "q = (1/2, 1/2, 0)": [89, 89, 101, 101, 115, 115, 119, 119, 140, 140, 145, 145, 165, 165, 177, 177, 180, 180, 207, 207, 218, 218, 224, 224, 239, 239, 255, 255, 273, 273, 281, 281, 290, 290, 317, 317, 396, 396, 406, 406, 465, 465, 490, 490, 540, 540, 549, 549, 564, 564, 574, 574, 638, 638, 650, 650, 962, 962, 970, 970, 1001, 1001, 1012, 1012, 1034, 1034, 1064, 1064, 1089, 1089, 1146, 1146]}, "dispersion_cm-1": {"(ζ, 0, 0)": {"ζ = 0": [0, 0, 0, 88, 89, 93, 109, 116, 123, 126, 133, 141, 157, 169, 170, 173, 185, 186, 194, 194, 199, 217, 225, 233, 236, 240, 244, 247, 268, 272, 272, 293, 301, 304, 308, 321, 390, 397, 406, 419, 474, 489, 503, 517, 530, 532, 559, 560, 561, 569, 574, 589, 625, 627, 636, 645, 960, 966, 969, 980, 995, 1001, 1010, 1030, 1031, 1039, 1039, 1069, 1080, 1090, 1103, 1179], "ζ = 1/4*": [48, 50, 82, 85, 99, 113, 113, 119, 126, 127, 140, 147, 162, 167, 178, 178, 184, 186, 198, 204, 211, 216, 228, 231, 240, 240, 243, 250, 257, 269, 274, 281, 289, 303, 316, 316, 390, 394, 409, 419, 470, 484, 489, 507, 528, 533, 553, 560, 561, 568, 573, 584, 633, 633, 646, 647, 964, 965, 970, 974, 998, 1001, 1004, 1021, 1026, 1042, 1042, 1070, 1083, 1084, 1117, 1179], "ζ = 1/2": [75, 78, 87, 96, 101, 111, 115, 127, 128, 132, 144, 160, 163, 167, 178, 182, 187, 193, 194, 212, 219, 227, 231, 232, 233, 241, 243, 248, 259, 264, 268, 279, 298, 299, 312, 322, 387, 393, 410, 421, 468, 473, 475, 499, 530, 532, 552, 554, 566, 567, 573, 578, 638, 642, 644, 656, 964, 967, 969, 970, 999, 1003, 1003, 1019, 1021, 1038, 1048, 1061, 1082, 1095, 1128, 1180]}, "(0, ζ, 0)": {"ζ = 0": [0, 0, 0, 88, 89, 95, 109, 113, 125, 126, 133, 141, 157, 167, 173, 173, 185, 186, 186, 194, 203, 207, 226, 233, 236, 244, 246, 257, 263, 268, 272, 293, 295, 304, 309, 311, 390, 397, 406, 419, 474, 491, 503, 517, 532, 553, 555, 559, 560, 569, 574, 589, 615, 625, 627, 636, 962, 966, 969, 980, 1001, 1004, 1029, 1030, 1039, 1039, 1069, 1080, 1086, 1088, 1090, 1121], "ζ = 1/4*": [33, 43, 74, 86, 91, 92, 108, 114, 125, 126, 136, 139, 154, 157, 170, 177, 178, 182, 193, 195, 202, 215, 224, 233, 237, 245, 245, 252, 261, 272, 281, 288, 290, 299, 310, 311, 388, 400, 404, 419, 478, 496, 499, 514, 536, 551, 556, 557, 559, 571, 573, 587, 617, 624, 629, 635, 964, 965, 969, 977, 1002, 1003, 1030, 1031, 1045, 1046, 1066, 1070, 1085, 1085, 1098, 1117], "ζ = 1/2": [63, 63, 76, 76, 99, 99, 121, 121, 126, 126, 133, 133, 149, 149, 173, 173, 184, 184, 188, 188, 206, 206, 231, 231, 240, 240, 256, 256, 264, 264, 279, 279, 294, 294, 310, 310, 391, 391, 414, 414, 488, 488, 505, 505, 546, 546, 553, 553, 566, 566, 580, 580, 621, 621, 632, 632, 966, 966, 970, 970, 1003, 1003, 1034, 1034, 1055, 1055, 1058, 1058, 1084, 1084, 1108, 1108]}, "(0, 0, ζ)": {"ζ = 0": [0, 0, 0, 88, 89, 93, 109, 113, 123, 126, 133, 141, 157, 170, 173, 177, 185, 186, 194, 194, 203, 217, 223, 233, 236, 244, 245, 247, 268, 272, 272, 274, 293, 301, 304, 327, 390, 397, 406, 419, 474, 489, 503, 517, 530, 532, 559, 560, 569, 573, 589, 589, 616, 625, 627, 636, 960, 963, 969, 980, 995, 1001, 1004, 1030, 1039, 1039, 1069, 1073, 1080, 1090, 1103, 1139], "ζ = 1/4*": [35, 42, 70, 75, 91, 102, 106, 113, 113, 127, 133, 145, 160, 170, 174, 181, 183, 183, 198, 204, 205, 211, 225, 233, 236, 238, 249, 255, 259, 261, 270, 278, 287, 302, 304, 321, 385, 393, 412, 422, 476, 488, 504, 515, 531, 533, 552, 558, 570, 580, 586, 587, 616, 626, 629, 635, 961, 963, 969, 977, 995, 997, 1007, 1024, 1037, 1049, 1068, 1077, 1078, 1081, 1115, 1137], "ζ = 1/2": [60, 60, 78, 78, 103, 103, 106, 106, 121, 121, 136, 136, 164, 164, 179, 179, 196, 196, 201, 201, 207, 207, 226, 226, 236, 236, 243, 243, 260, 260, 277, 277, 292, 292, 308, 308, 386, 386, 420, 420, 483, 483, 509, 509, 532, 532, 552, 552, 578, 578, 585, 585, 621, 621, 632, 632, 964, 964, 970, 970, 995, 995, 1013, 1013, 1048, 1048, 1069, 1069, 1080, 1080, 1129, 1129]}}, "density_of_states": {"bin_width_cm-1": 100, "percent_of_modes": [6, 20, 21, 6, 7, 12, 6, 0, 0, 6, 13, 3]}, "mean_frequency_cm-1": 473, "mean_frequency_by_element_cm-1": {"Sm": 136, "P": 651, "O": 512}, "debye_temperature_of_the_mean_frequency_K": 907, "widest_gap_cm-1": 302, "branch_groups": [{"branches": 36, "range_cm-1": [0, 330], "kinetic_energy_percent": {"O": 56, "Sm": 33, "P": 11}}, {"branches": 4, "range_cm-1": [382, 422], "kinetic_energy_percent": {"O": 97}}, {"branches": 4, "range_cm-1": [465, 517], "kinetic_energy_percent": {"O": 96}}, {"branches": 8, "range_cm-1": [528, 589], "kinetic_energy_percent": {"O": 78, "P": 22}}, {"branches": 4, "range_cm-1": [615, 658], "kinetic_energy_percent": {"O": 76, "P": 23}}, {"branches": 4, "range_cm-1": [960, 980], "kinetic_energy_percent": {"O": 95}}, {"branches": 12, "range_cm-1": [995, 1181], "kinetic_energy_percent": {"O": 60, "P": 40}}], "zero_point_energy_meV_per_atom": 87.9, "vibrational_free_energy_meV_per_atom": {"50 K": 88, "100 K": 86, "200 K": 78, "298 K": 63, "600 K": -14, "1000 K": -168}, "vibrational_entropy_J_per_K_mol_atoms": {"50 K": 1.1, "100 K": 4.4, "200 K": 11.4, "298 K": 17.4, "600 K": 30.9, "1000 K": 42.5}, "isochoric_heat_capacity_J_per_K_mol_atoms": {"50 K": 2.7, "100 K": 7.3, "200 K": 13.1, "298 K": 16.6, "600 K": 21.7, "1000 K": 23.6}, "isochoric_specific_heat_at_298_K_J_per_g_K": 0.407, "mean_on_site_force_constant_N_per_m": {"Sm": 205, "P": 1023, "O": 342}, "rms_displacement_along_one_axis_at_298_K_Å": {"Sm": 0.067, "P": 0.062, "O": 0.086}, "rms_displacement_along_one_axis_at_0_K_Å": {"Sm": 0.031, "P": 0.038, "O": 0.056}, "rms_displacement_by_axis_at_298_K_Å": {"Sm": {"a": 0.068, "b": 0.064, "c": 0.066}, "P": {"a": 0.059, "b": 0.062, "c": 0.062}, "O": {"a": 0.082, "b": 0.088, "c": 0.085}}}, "ground_state": {"method": "r²SCAN", "program": "our DFT code", "energy_above_hull_meV_per_atom": 0, "magnetic_order_without_4f_moments": "none"}, "notes_on_the_results": {"notes": ["The zone's boundary is listed only where a wave doubles the cell. The softest mode there has 71% of its kinetic energy on Sm and 21% on O, and moves the atoms mostly along a."]}, "run_times": {"this_property": ["Our DFT code, r²SCAN single point (24 atoms, 48 k-points): 20 s on 4 vCPUs (AMD EPYC).", "Our DFT code, r²SCAN single point, 162 runs: from 8 s (24 atoms, 48 k-points) to 28 s (48 atoms, 24 k-points) on 16 vCPUs (AMD EPYC), summing to 55 min.", "Our DFT code, r²SCAN DFPT permittivity and Born charges with their ground state (24 atoms, 36 k-points): 1.7 min on 16 vCPUs (AMD EPYC).", "phonopy, phonon spectrum and thermal properties from given force constants (24 atoms): 7 s on 4 vCPUs (AMD EPYC).", "phonopy, phonon density of states from given force constants (24 atoms): 4 s on 4 vCPUs (AMD EPYC).", "phonopy, phonon dispersion from given force constants (24 atoms): 2 s on 4 vCPUs (AMD EPYC).", "Together these used 15 vCPU-hours."]}}